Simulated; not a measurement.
{"formula": "Ag2ZnGa", "space_group": "Fm-3m", "property": "Bader charges", "method": {"name": "r²SCAN, with Bader's analysis of the density", "program": "our DFT code", "known_error": "In our tests on over 100 crystals, our DFT code's and VASP's mean charges of an element differed by 0.01 e in the median, and by about 0.3 e at most, in perchlorates, where our DFT code's match a calculation with all the electrons."}, "notes": ["A Bader charge is not an oxidation state: in a salt it's usually smaller, and in an alloy it also counts how the atoms share the space.", "Our own script averages the atoms' charges, and gives any maximum of the density on a bond between two like atoms of a non-metal or metalloid to those atoms.", "Electrons between the atoms, as in an electride, count as an atom's unless the density has a maximum there."], "caution": "The crystal's structure or ground state is in some doubt; see the notes after the results.", "values": {"mean_charges_e": {"Ag": -0.27, "Zn": 0.34, "Ga": 0.2}, "mean_basin_volumes_Å3": {"Ag": 17.9, "Zn": 13.4, "Ga": 15.2}}, "structure": {"cell": {"a": 6.364}, "sites": [["Ag", "8c", 0.25, 0.25, 0.25], ["Zn", "4a", 0, 0, 0], ["Ga", "4b", 0.5, 0.5, 0.5]], "relaxed_in": "r²SCAN", "starting_structure": "a calculated one from the Alexandria database"}, "ground_state": {"method": "r²SCAN", "program": "our DFT code", "energy_above_hull_meV_per_atom": 76, "magnetic_order": "none"}, "notes_on_the_results": {"notes": ["The remaining notes are on the crystal's structure and ground state.", "Another structure of this formula, one from Alexandria in space group Imm2, lies 45 meV per atom below the crystal."]}, "run_times": {"this_property": ["Our DFT code, r²SCAN single point with Bader charges (4 atoms, 15×15×15 k-mesh): 7 s on 4 vCPUs (AMD EPYC)."]}}